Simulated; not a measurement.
{"formula": "Li4Y3SbS8", "space_group": "R-3m", "property": "spin–orbit splittings at the band edges", "method": {"name": "r²SCAN with spin–orbit coupling", "program": "dft", "known_error": "In our tests on 11 semiconductors with no atom heavier than tellurium, r²SCAN's split-off energies were typically 5% under the measured ones (in Carrier and Wei, arXiv:cond-mat/0403409), while its gaps are usually too narrow, and its spin splittings have had only one test against measurement (Sakano et al., arXiv:1205.3005)."}, "notes": ["The bands, and so the gap, were made self-consistent with spin–orbit coupling, with no atom moved.", "The crystal has an inversion, which with time reversal keeps every level twofold, so no band's spins are split.", "Coordinates of k are in the reciprocal axes of the conventional cell.", "The remaining notes are on the crystal's structure and ground state.", "The gap in r²SCAN is typically 20 to 30% too narrow, by our tests."], "values": {"r²SCAN_gap_without_the_coupling_eV": 1.89, "r²SCAN_gap_with_the_coupling_eV": 1.88, "valence_top_at": "zone-boundary point k = (0, 0.5, 1)", "conduction_bottom_at": "Γ", "valence_spin_splitting_meV": 0, "valence_spin_splitting_coefficient_α_eV_Å": 0, "conduction_spin_splitting_meV": 0, "conduction_spin_splitting_coefficient_α_eV_Å": 0}, "structure": {"cell": {"a": 7.823, "c": 18.525}, "sites": [["Li", "3a", 0, 0, 0], ["Li", "9e", 0.5, 0, 0], ["Y", "9d", 0.5, 0, 0.5], ["Sb", "3b", 0, 0, 0.5], ["S", "6c", 0, 0, 0.2498], ["S", "18h", 0.1666, 0.8334, 0.0832]], "relaxed_in": "r²SCAN", "starting_structure": "a calculated one from the Alexandria database"}, "ground_state": {"method": "r²SCAN", "program": "dft", "energy_above_hull_meV_per_atom": 14, "magnetic_order": "none"}, "notes_on_the_results": {"notes": ["Without the coupling, the conduction edge at Γ has three levels within 158 meV. With it, the second pair of levels there lies 4.2 meV higher than the first, and the third 160 meV higher. The closest fit to one threefold level has a split-off energy of 6.4 meV. That doesn't count as a value, since unrelated levels can fit so small an energy by chance.", "Without the coupling, the valence edge isn't a threefold level that lies clear of the other bands, so it gets no split-off energy."]}, "run_times": {"this_property": ["r²SCAN+SOC single point with band energies (16 atoms, 3×3×3 k-mesh, with a search for the band edges over many further k-points): 13 s on 16 vCPUs (Intel Xeon)."]}}